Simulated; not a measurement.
{"formula": "YScMn2Si2", "space_group": "P4mm", "property": "altermagnetism and spin splitting", "method": {"name": "r²SCAN", "program": "The DFT code and BoltzTraP2 26.3.1", "known_error": "Its classing of a given order agreed with a second analysis for all 137 antiferromagnets in our tests, and r²SCAN overstated the largest splitting by 40% in the one metal that we set against photoemission (Yang et al., arXiv:2405.12575)."}, "notes": ["These values belong to the calculated collinear order, which may well not be the real one, and another order would have others.", "In the calculated order, spins are opposed in all of the Mn–Mn pairs at 2.78 Å and in none at 3.93 Å. The real crystal's pattern can be another.", "The remaining notes are on the crystal's structure and ground state.", "r²SCAN can give a metal moments that are too large, or that the real one lacks, and can choose the wrong order.", "r²SCAN's large moments on Mn made several metals' volumes over 5% too large in our tests."], "structure": {"cell": {"a": 3.932, "c": 7.008}, "sites": [["Y", "1a", 0, 0, 0], ["Sc", "1b", 0.5, 0.5, 0.3105], ["Mn", "2c", 0.5, 0, 0.6439], ["Si", "1a", 0, 0, 0.4182], ["Si", "1b", 0.5, 0.5, 0.8716]], "relaxed_in": "r²SCAN", "starting_structure": "a calculated one from the Open Quantum Materials Database"}, "values": {"is_altermagnet": true, "largest_spin_moment_within_a_sphere_μB": 3.44, "wave_type": "d", "mean_splitting_in_the_top_1_eV_of_filled_states_eV": 0.044, "mean_splitting_in_the_bottom_1_eV_of_empty_states_eV": 0.053, "largest_splitting_in_those_filled_states_eV": 0.249, "largest_spin_polarisation_of_a_current_percent": 31, "is_clearly_below_other_sorts_of_order": null, "best_other_order_less_best_altermagnet_meV_per_magnetic_atom": 16}, "ground_state": {"method": "r²SCAN", "program": "dft", "energy_above_hull_meV_per_atom": 33, "magnetic_order": "antiferromagnetic"}, "notes_on_the_results": {"notes": ["It is an altermagnet, of d-wave type. No translation or inversion takes one spin's atoms to the other's, but a fourfold rotation does. So the two spins' bands are split, with a sign that changes across two surfaces through Γ. Of the orders that were searched, the best that isn't an altermagnet lies 16 meV per Mn higher. The two oppose about the same shares of the near pairs of spins, so a list of orders by those shares may show them as one. An order that alternates from cell to cell is no altermagnet. For each of the 5 distinct ways to double the cell, the one that is most like this order was also run, with no atom moved from this order's own relaxed structure. The lowest of those, which alternates across the (001) planes, lies 32 meV per Mn higher. The energy that is given for the best other order counts the lowest of the doubled cells too.", "The splittings leave out spin–orbit coupling, and are between each band and the same band of the other spin at its k-point. A mean splitting is over a mesh of 1,009 k-points that is skewed to keep off the planes where symmetry allows no splitting. The largest splitting found in the top 1 eV of the filled states is 0.25 eV, between −0.06 and +0.19 eV from the Fermi level, at a point near k = (0.5, 0, 0.2). Bands are paired in order of energy, which understates a splitting where they cross. By BoltzTraP2, at 300 K and with one relaxation time for both spins, a current is polarised by up to 31%, one way along [0 1 0] and the other way along [1 0 0]. Here k is in the reciprocal axes of the conventional cell."]}, "run_times": {"this_property": ["r²SCAN single point with band energies (6 atoms, 968 k-points, bands at 504 k-points, spin-polarised): 16 s on 16 vCPUs (AMD EPYC).", "BoltzTraP2, band interpolation and Boltzmann transport for one spin (6 atoms, 5 bands, 339 irreducible k-points): 3 s on 16 vCPUs (AMD EPYC).", "r²SCAN single point, 2 runs (spin-polarised): 31 s (6 atoms, 512 k-points) and 64 s (12 atoms, 256 k-points) on 4 vCPUs (AMD EPYC).", "r²SCAN single point, 4 runs (12 atoms, 256 k-points, spin-polarised): 22 to 52 s each on 16 vCPUs, summing to 2.1 min.", "Together these used 44 vCPU-minutes."]}}